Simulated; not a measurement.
{"formula": "BaVO3", "space_group": "P1", "property": "band gap", "method": {"name": "HSE06, without phonons or spin–orbit coupling", "program": "dft", "known_error": "In our tests on seven magnetic oxides of Ti or V, HSE06's gap was 0.9 to 2.2 eV wider than the measured one."}, "notes": ["Whether the gap is direct is judged in the zone of the magnetic cell, which is twice as large as the crystal's primitive cell and folds its bands.", "HSE06 can hold up moments and open a false gap in a compound that is really a metal, as many with one d electron or a mixed valence are.", "The remaining notes are on the crystal's structure and ground state.", "r²SCAN+U can choose the wrong magnetic order, or give one to a crystal that really has none.", "With a U, an order of the d orbitals can distort a crystal far more than it really does."], "caution": "The crystal's structure or ground state is in some doubt; see the notes after the results.", "structure": {"cell": {"a": 5.679, "b": 5.693, "c": 11.625, "alpha": 89.04, "beta": 89.88, "gamma": 60.17}, "sites": [["Ba", "1a", 0, 0, 0], ["Ba", "1a", 0.017, 0.9944, 0.3893], ["Ba", "1a", 0.3354, 0.3261, 0.1918], ["Ba", "1a", 0.3536, 0.3282, 0.8029], ["Ba", "1a", 0.6879, 0.6608, 0.5968], ["V", "1a", 0.0161, 0.9988, 0.6859], ["V", "1a", 0.354, 0.3287, 0.5017], ["V", "1a", 0.6445, 0.6654, 0.0973], ["V", "1a", 0.6898, 0.6624, 0.3203], ["V", "1a", 0.6953, 0.6581, 0.8735], ["O", "1a", 0.0209, 0.4937, 0.4024], ["O", "1a", 0.1836, 0.1468, 0.6054], ["O", "1a", 0.1884, 0.6604, 0.5972], ["O", "1a", 0.3649, 0.8163, 0.1938], ["O", "1a", 0.3695, 0.8191, 0.8017], ["O", "1a", 0.5198, 0.9956, 0.4009], ["O", "1a", 0.5222, 0.5083, 0.0001], ["O", "1a", 0.5236, 0.503, 0.393], ["O", "1a", 0.5312, 0.9618, 0.9992], ["O", "1a", 0.6899, 0.1587, 0.5962], ["O", "1a", 0.8185, 0.8084, 0.202], ["O", "1a", 0.829, 0.3641, 0.1948], ["O", "1a", 0.8533, 0.3276, 0.7932], ["O", "1a", 0.8628, 0.8279, 0.7911], ["O", "1a", 0.9656, 0.5178, 0.9904]], "relaxed_in": "r²SCAN+U (U = 1 eV on V)", "starting_structure": "a calculated one from the Materials Project"}, "values": {"band_gap_eV": 1.62, "gap_type": "indirect", "least_direct_gap_eV": 1.76, "sizes_of_the_largest_moments_within_atomic_spheres_μB": {"V": 1.46}}, "ground_state": {"method": "r²SCAN+U", "program": "dft", "energy_above_hull_meV_per_atom": 63, "band_gap_eV": 0.69, "magnetic_order": "antiferromagnetic"}, "notes_on_the_results": {"notes": ["The remaining notes are on the crystal's structure and ground state.", "The crystal's relaxation began in space group P-3m1 with 25 atoms in the primitive cell, and didn't keep that symmetry.", "The lowest calculated mixture of competing phases rests on the fitted energy of V, with which that metal's compounds are usually off by 0.1 eV for each of its atoms, and seldom by over 0.3. Alloys and other metal-rich compounds of V are left out in r²SCAN+U, and one of them might lower the mixture."]}, "run_times": {"this_property": ["HSE06 single point with band energies (50 atoms, 16 k-points, bands at 3 k-points, spin-polarised): 34 min on 32 vCPUs (AMD EPYC)."]}}